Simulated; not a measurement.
{"formula": "Ca3PtAu", "space_group": "P2_1/c", "property": "electric field gradients and quadrupole couplings", "method": {"name": "r²SCAN", "program": "dft", "known_error": "These runs use's own PAW data, which differ from the ground state's."}, "notes": ["The gradients are for atoms at rest. Vzz is the tensor's principal value of largest size. A coupling is the size of eQVzz/h, for the isotope's tabulated quadrupole moment Q (Stone, IAEA, INDC(NDS)-0833, 2021). A site's number counts its element's sites in the structure's order.", "Spin–orbit coupling is left out, which can move the gradients at and beside Pt and Au. In our tests it moved some heavy elements' by next to nothing, and Bi's in Bi₂Se₃ by over half.", "We haven't compared a gradient at Pt with measurement, so the known error doesn't cover it."], "caution": "Some of these results are doubtful; see the notes after them.", "values": {"sites": {"Ca1": {"Vzz_1e21_V_per_m2": 2.59, "asymmetry": 0.19, "isotope": "43Ca", "quadrupole_coupling_size_MHz": 2.56, "highest_NQR_line_MHz": 0.546}, "Ca2": {"Vzz_1e21_V_per_m2": 2.05, "asymmetry": 0.94, "isotope": "43Ca", "quadrupole_coupling_size_MHz": 2.02, "highest_NQR_line_MHz": 0.391}, "Ca3": {"Vzz_1e21_V_per_m2": 1.23, "asymmetry": 0.41, "isotope": "43Ca", "quadrupole_coupling_size_MHz": 1.21, "highest_NQR_line_MHz": 0.255}, "Pt": {"Vzz_1e21_V_per_m2": -15.1, "asymmetry": 0.7}, "Au": {"Vzz_1e21_V_per_m2": -10.3, "asymmetry": 0.29, "Vzz_axis": "at 55° to its shortest bond (to Ca)", "isotope": "197Au", "quadrupole_coupling_size_MHz": 136, "highest_NQR_line_MHz": 69.1}}}, "structure": {"cell": {"a": 8.876, "b": 7.514, "c": 8.297, "beta": 103.31}, "sites": [["Ca", "4e", 0.0504, -0.0001, 0.2093], ["Ca", "4e", 0.2767, 0.1438, 0.5946], ["Ca", "4e", 0.3538, 0.6902, 0.4765], ["Pt", "4e", 0.0596, 0.6769, 0.0197], ["Au", "4e", 0.4189, 0.0461, 0.2966]], "relaxed_in": "r²SCAN", "starting_structure": "a calculated one from the Alexandria database"}, "ground_state": {"method": "r²SCAN", "program": "dft", "energy_above_hull_meV_per_atom": 36, "magnetic_order": "none"}, "notes_on_the_results": {"notes": ["By Löwdin's projections in the DFT code, Au's d orbitals hold 9.71 electrons, and dxy + dx²−y² − (dxz + dyz)/2 − dz² is 0.00, with z along the axis of Vzz. These counts move charge from anions to cations, so they compare only between sites with like neighbours, and to about 0.03 electron. A positive imbalance makes Vzz more positive, but uneven p orbitals, which aren't counted, often outweigh it.", "The gradient at Pt is what is left of large parts that cancel.", "The gradient at Au is less sure than the known error says. Those of linear gold(I) were 11 to 38% too small, and those of square-planar gold(III) up to 1.9 mm/s off, most of all where the measured one is near zero.", "At Ca1, Ca2, Ca3 and Pt, a coarser mesh of k-points may change the gradient by up to a quarter, or by 0.04 × 10²¹ V/m² where it is small.", "Where the asymmetry is near 1, Vzz's sign and axis say little."]}, "run_times": {"this_property": ["r²SCAN single point with electric field gradients (20 atoms, 336 k-points): 2.5 min on 16 vCPUs (Intel Xeon).", "r²SCAN single point with electric field gradients on a coarser k-mesh as a check (20 atoms, 168 k-points): 3.0 min on 4 vCPUs (Intel Xeon).", "r²SCAN single point (20 atoms, 168 k-points): 44 s on 16 vCPUs (Intel Xeon).", "Together these used 63 vCPU-minutes."]}}